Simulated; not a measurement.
{"reaction": "GeBr4 + H2S → GeBr3(SH) + HBr", "what": "Exchange of Br in germanium tetrabromide with H2S, in the gas", "ligands": {"SH": "sulfanyl"}, "about": "Each species is calculated as one uncharged molecule in vacuum, in its lowest form found, whatever its form in a real solid, liquid or vapour. Molecules are chosen to fill series, and some have never been made.", "series": ["Exchange of Br in MBr4 with H2S, in the gas", "Exchange of X in GeX4 with H2S, in the gas", "Exchange of Br in GeBr4 with a co-reactant, in the gas"], "method": {"program": "The DFT code, in Gaussian basis sets, with all electrons and scalar relativity (X2C).", "structures": "Shapes, conformers and spins were searched with the learned potential OrbMol-v2. The lowest few of each spin were then relaxed in PBE0-D3(BJ), which also gave the harmonic vibrations. That used x2c-TZVPPall on C and H, and the energies' basis on other atoms.", "energies": "Single points on those structures, each with a search for lower electronic states, in x2c-TZVPPall (quadruple zeta from K on) with added diffuse functions, and with no counterpoise correction. Open shells are unrestricted, and so is a singlet where that lowers it. Each species has the spin that is lowest in ωB97M-V, which is the main method. ωB97M(2) is a double hybrid.", "CCSD(T)": "On restricted Hartree–Fock orbitals, in x2c-TZVPPall, plus MP2's change on going to x2c-QZVPPall with added diffuse functions. Hf to Hg instead have cc-pwCVTZ-PP and cc-pwCVQZ-PP, with core potentials. The valence is correlated, with any shells just under it, and the rest is frozen. It isn't extrapolated to a complete basis.", "thermal_terms": "An ideal gas at 1 bar, of rigid rotors with PBE0-D3(BJ)'s unscaled harmonic vibrations. The entropy of modes under about 100 cm⁻¹ is damped by Grimme's formula. Only one conformer counts, so entropies and free energies of floppy molecules are rough. All the methods share these terms, and the spin–orbit shift.", "charges_and_bond_orders": "Intrinsic charges and spin populations come from the DFT code's own form of intrinsic atomic orbitals, and bond orders are Wiberg–Mayer indices in similar orbitals.", "spin_orbit_coupling": "Only degenerate radicals' first-order lowering is counted, from their PBE0 orbitals, or for a free atom from the DFT code's built-in PBE atom."}, "check_against_measurements": "This reaction counts as unchecked, as the check had too few cases like it. On 30 measured exchange enthalpies (nearly all the mean, per ligand, of replacing all of a centre's halides, methyls or hydrides with HF or water), ωB97M-V is off by a mean of 5 kJ/mol (11%), and passes the marks that were set beforehand.", "check_of_the_search": "Of 139 random reactions that were searched again, with 2.5 times the effort and other random starts, 0 of 263 species and 2 of 32 saddles came out over 4 kJ/mol lower. The largest fall in a barrier was 41 kJ/mol (13%). The reaction enthalpies moved by a mean of 0.1 kJ/mol (0.04%). That leaves out 1 whose repeat hadn't ended.", "products_less_reactants": {"enthalpy_at_298_K_kJ_per_mol": {"ωB97M-V": 23.4, "PBE0-D3(BJ)": 22.0, "r²SCAN-D4": 22.9, "ωB97M(2)": 24.2, "CCSD(T)": 22.7}, "agreement": "The 5 values agree on its sign. They span 2 kJ/mol, or 9% of ωB97M-V's.", "its_parts_kJ_per_mol": {"ωB97M-V electronic energy": 24.8, "spin–orbit shift": 0.0, "PBE0-D3(BJ) zero-point energy": -1.5, "heating to 298 K": 0.1}, "PBE0-D3(BJ)_entropy_at_298_K_J_per_mol_K": 18, "ωB97M-V_Gibbs_energy_at_1_bar_kJ_per_mol": {"298 K": 18, "500 K": 14, "700 K": 10}, "D3(BJ)_dispersion's_part_of_PBE0's_value_kJ_per_mol": -1.1}, "barrier": {"path": "One step, in the reactant's spin, in which one molecule of the co-reactant binds to the centre, and passes a hydrogen to the leaving ligand's donor atom. No other mechanism was searched, and one may be faster. Any complex of the two reactants isn't calculated here. Where a Lewis acid meets a base such as NH3 or H2O, the barrier from their complex can be higher by 100 kJ/mol or more.", "search": "It's the lowest found in 16 tries with the learned potential OrbMol-v2, refined in PBE0-D3(BJ). It was followed downhill to both sides in PBE0-D3(BJ) too.", "check_against_measurements": "This kind of step is unchecked, as the check had no such case. A check on 9 measured activation energies (of β-hydride elimination from alkyls of B, Al and Ga, and of the decay of SiH4, Si2H6 and GeH4) missed its marks, as only 5 gave a saddle in PBE0. With ωB97M-V added for such saddles, 9 of the same cases give one, and ωB97M-V is off by a mean of 10 kJ/mol (6.3%), and most on Si2H6, whose saddle lies under its products. Its changes between like molecules are 83% off, and too few are clear for a verdict.", "from_the_separate_reactants_to_the_saddle_without_tunnelling": {"enthalpy_at_298_K_kJ_per_mol": {"ωB97M-V": 134.4, "PBE0-D3(BJ)": 109.1, "r²SCAN-D4": 108.0, "ωB97M(2)": 137.7, "CCSD(T)": 137.3}, "agreement": "The 5 values agree on its sign. They span 30 kJ/mol, or 22% of ωB97M-V's.", "its_parts_kJ_per_mol": {"ωB97M-V electronic energy": 137.3, "spin–orbit shift": 0.0, "PBE0-D3(BJ) zero-point energy": 0.7, "heating to 298 K": -3.6}, "PBE0-D3(BJ)_entropy_at_298_K_J_per_mol_K": -137, "ωB97M-V_Gibbs_energy_at_1_bar_kJ_per_mol": {"298 K": 175, "500 K": 203, "700 K": 231}, "D3(BJ)_dispersion's_part_of_PBE0's_value_kJ_per_mol": -15.1}, "saddle_in_PBE0-D3(BJ)": {"imaginary_wavenumber_cm⁻¹": 284, "breaking": [{"bond": "S–H", "length_Å": 1.477, "order": 0.66}, {"bond": "Ge–Br", "length_Å": 2.761, "order": 0.38}], "forming": [{"bond": "Br–H", "length_Å": 1.891, "order": 0.3}, {"bond": "Ge–S", "length_Å": 2.389, "order": 0.65}], "moving_hydrogen's_intrinsic_charge_e": 0.15, "centre's_intrinsic_charge_e": 0.72, "atoms_Å": "Ge 0.000 0.000 0.000; Br 0.684 -1.498 -1.577; Br 0.913 1.975 -0.910; Br -0.700 -2.127 1.616; Br -2.174 0.697 0.167; S 1.424 0.209 1.907; H 0.607 -0.952 2.316; H 0.604 1.121 2.462"}}, "rates": {"method": "Transition-state theory for this one path, with no tunnelling or recrossing, for a free precursor molecule in 100 Pa of the co-reactant. It's capped where the step or its reverse would outrun the collisions of hard spheres 5 Å across. Where the two bind by over about 90 kJ/mol, most of the precursor can be held as their complex, and reacts more slowly than this. It's the forward rate alone, in the high-pressure limit, so a small molecule at a reactor's pressure can be far slower, and a surface far faster. The rates aren't checked against measurements, and an error of 10 kJ/mol changes one 8-fold at 300 °C. The methods share their entropies, whose error can be tenfold too, and isn't in the spread.", "200 °C": {"log10_of_the_rate_per_s": {"ωB97M-V": -12.0, "PBE0-D3(BJ)": -9.3, "r²SCAN-D4": -9.1, "ωB97M(2)": -12.4, "CCSD(T)": -12.4}, "spread_across_methods_in_powers_of_ten": 3.3, "in_ωB97M-V": {"set_by": "the saddle", "ΔH_kJ_per_mol": 135, "log10_of_the_prefactor_of_exp(−ΔH/RT)_per_s": 2.9}}, "300 °C": {"log10_of_the_rate_per_s": {"ωB97M-V": -9.4, "PBE0-D3(BJ)": -7.1, "r²SCAN-D4": -7.0, "ωB97M(2)": -9.7, "CCSD(T)": -9.6}, "spread_across_methods_in_powers_of_ten": 2.7, "in_ωB97M-V": {"set_by": "the saddle", "ΔH_kJ_per_mol": 136, "log10_of_the_prefactor_of_exp(−ΔH/RT)_per_s": 3.0}}, "400 °C": {"log10_of_the_rate_per_s": {"ωB97M-V": -7.5, "PBE0-D3(BJ)": -5.5, "r²SCAN-D4": -5.4, "ωB97M(2)": -7.7, "CCSD(T)": -7.7}, "spread_across_methods_in_powers_of_ten": 2.3, "in_ωB97M-V": {"set_by": "the saddle", "ΔH_kJ_per_mol": 137, "log10_of_the_prefactor_of_exp(−ΔH/RT)_per_s": 3.1}}}, "species": [{"species": "GeBr4", "name": "germanium tetrabromide", "formula": "Br4Ge", "spin": "singlet", "starts_relaxed": {"by the learned potential": 16, "by DFT, until clearly higher": 3}, "in_PBE0-D3(BJ)": {"bonds_to_the_centre": [{"ligand": "Br", "count": 4, "distances_Å": {"Ge–Br": 2.275}, "bond_order": 0.92, "relaxed_force_constant_N_per_m": 218, "ligand's_intrinsic_charge_e": -0.19}], "angles_degrees": {"Br–Ge–Br": [109, 110]}, "centre's_charge_e": {"intrinsic": 0.75, "Bader": 1.6}, "dipole_moment_D": 0.0, "highest_filled_level_eV": -8.76, "orbital_gap_eV": 5.69, "zero_point_energy_kJ_per_mol": 10.2, "entropy_at_298_K_J_per_mol_K": 389, "strongest_harmonic_infrared_bands_[cm⁻¹,km/mol]": [[109, 5], [332, 168]], "atoms_Å": "Ge 0.000 0.000 0.000; Br 1.658 -1.247 -0.936; Br 0.696 2.158 0.194; Br -0.501 -0.828 2.059; Br -1.852 -0.083 -1.319"}}, {"species": "H2S", "name": "hydrogen sulfide", "formula": "H2S", "smiles": "S", "spin": "singlet"}, {"species": "GeBr3(SH)", "name": "tribromo(sulfanyl)germane", "formula": "HBr3GeS", "spin": "singlet", "starts_relaxed": {"by the learned potential": 24, "by DFT, until clearly higher": 3}, "in_PBE0-D3(BJ)": {"bonds_to_the_centre": [{"ligand": "Br", "count": 3, "distances_Å": {"Ge–Br": 2.279}, "bond_order": 0.92, "relaxed_force_constant_N_per_m": 218, "ligand's_intrinsic_charge_e": -0.2}, {"ligand": "SH", "count": 1, "distances_Å": {"Ge–S": 2.192}, "bond_order": 0.96, "relaxed_force_constant_N_per_m": 230, "ligand's_intrinsic_charge_e": -0.12}], "angles_degrees": {"Br–Ge–Br": [107, 110], "Br–Ge–S": [107, 112]}, "centre's_charge_e": {"intrinsic": 0.74, "Bader": 1.57}, "dipole_moment_D": 1.1, "highest_filled_level_eV": -8.16, "orbital_gap_eV": 5.45, "zero_point_energy_kJ_per_mol": 32.7, "entropy_at_298_K_J_per_mol_K": 413, "strongest_harmonic_infrared_bands_[cm⁻¹,km/mol]": [[167, 17], [253, 6], [325, 114], [421, 41], [2697, 7]], "atoms_Å": "Ge 0.000 0.000 0.000; Br 1.516 -1.050 -1.338; Br 0.338 2.259 -0.086; Br 0.312 -0.650 2.169; S -1.984 -0.559 -0.747; H -2.605 0.174 0.193"}}, {"species": "HBr", "name": "hydrogen bromide", "formula": "HBr", "smiles": "Br", "spin": "singlet"}], "run_times": ["search over shapes, conformers and spins, with the learned potential OrbMol-v2, 4 runs (2 to 6 atoms): 10 to 40 s each on 4 vCPUs (AMD EPYC).", "PBE0-D3(BJ) relaxations and vibrations, in the DFT code, 4 runs (2 to 6 atoms): 6 to 997 s each on 4 vCPUs (AMD EPYC).", "single points in four functionals, with PBE0's charges and bond orders, in the DFT code, 4 runs (2 to 6 atoms): 10 to 172 s each on 4 vCPUs (AMD EPYC).", "CCSD(T) in a triple-zeta basis, and MP2 in a quadruple-zeta one, in the DFT code, 3 runs (5 to 8 atoms): 44 to 281 s each on 16 vCPUs (AMD EPYC).", "CCSD(T) in a triple-zeta basis, and MP2 in a quadruple-zeta one, in the DFT code, 2 runs (2 to 3 atoms): 3 to 7 s each on 4 vCPUs (AMD EPYC).", "search for the saddle point, with the learned potential OrbMol-v2 (8 atoms): 77 s on 4 vCPUs (AMD EPYC).", "PBE0-D3(BJ) saddle search and vibrations, in the DFT code (8 atoms): 976 s on 8 vCPUs (AMD EPYC).", "single points in four functionals, with PBE0's charges and bond orders, in the DFT code (8 atoms): 132 s on 8 vCPUs (AMD EPYC)."]}